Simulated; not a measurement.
{"material": "amorphous Ta₆₆Ge₂₃Ti₁₁ oxide", "family": "optical oxide films and glasses", "design": {"base": "Ta", "second": "Ge", "second_percent": 23, "third": "Ti", "third_percent": 11, "fourth": null, "fourth_percent": 0}, "nominal_atomic_percent": {"Ge": 6.91, "O": 69.97, "Ta": 19.82, "Ti": 3.3}, "method": "One cell of this glass, which learned potentials quenched from the melt and DFT then relaxed. One cell's values scatter about the glass's. Springs kept the hot anions from pairing. So fast a quench leaves more disorder than a real glass has, and the composition may really crystallise or unmix. VASP then calculated the cells in r²SCAN+rVV10 at one k-point, without spin. A cell counts as relaxed if no force is over 0.15 eV/Å. A learned potential proposes how the ions follow a strain or a field, and directions in which it slides are pinned. That can leave one cell's modulus a fifth too high. The moduli are Voigt's averages, an upper bound. Neighbours are counted within 1.32 times the cation's usual distance to its three nearest anions, and their means are over the cations. The mean bond length averages each kind of bond's median. The formation energy is from the elements' crystals and molecules, whose runs had their own cutoff and k-meshes, with no correction. The electrons' responses are plain r²SCAN's. The spectrum is of independent electrons on a finer mesh, with the empty bands raised by HSE06's shift. Tauc's line is fitted where α is 30,000 to 200,000 per cm, and no gap is given where it ends well below the cells' lowest transitions. The index is at 633 nm, from ε∞ in a finite field, with that spectrum's dispersion.", "check_against_measurements": {"summary": "Against measurements on dense films and bulk glasses of oxides and oxynitrides, this method's mean error, and its root-mean-square error in a change, were: density 1% low and 5% (45 cases); Young's modulus 18% low and 21% (29 cases); index 1% high and 3% (34 cases); dielectric constant κ 3% low and 37% (76 cases); Tauc gap 13% low and 23% (31 cases, and 1 with no value). Over amorphous materials of all sorts, they were 1% high and 2% for 50 bond lengths, and 1% high and 13% for 53 coordination numbers. No formation energy or thermal conductivity was compared.", "properties": {"density": {"bar": "met", "least_change_taken_as_resolved": "12%"}, "Young's modulus": {"bar": "missed, with an error in a change of 21% (23% among films), against a bar of 11% and 64% for predicting no change", "least_change_taken_as_resolved": "26%"}, "refractive index": {"bar": "missed, with an error in a change of 4.1% among films, against a bar of 3.5% and 19% for predicting no change", "least_change_taken_as_resolved": "7%"}, "dielectric constant κ": {"bar": "missed, with an error in a change of 37% (45% among films), against a bar of 15% and 90% for predicting no change", "least_change_taken_as_resolved": "57%"}, "Tauc gap": {"bar": "missed, with an error in a change of 23%, against a bar of 9% and 39% for predicting no change", "least_change_taken_as_resolved": "26%"}, "mean bond length": {"bar": "missed, with an error in a change of 2.7% among films, against a bar of 2% and 22% for predicting no change", "least_change_taken_as_resolved": "4%"}, "mean coordination number": {"bar": "missed, with an error in a change of 13% (15% among films), against a bar of 10% and 69% for predicting no change", "least_change_taken_as_resolved": "17%"}}}, "atoms_in_the_cell": {"Ge": 7, "O": 72, "Ta": 20, "Ti": 4}, "density_g_per_cm3": 6.529, "youngs_modulus_gpa": 104.302, "mean_coordination": 5.419, "mean_bond_length_angstrom": 1.912, "formation_energy_ev_per_atom": -2.783, "static_dielectric_constant": 15.922, "refractive_index": 2.067, "tauc_gap_ev": 4.509, "bulk_modulus_gpa": 81.054, "shear_modulus_gpa": 40.568, "electronic_dielectric_constant": 4.103, "hse06_gap_between_levels_at_gamma_ev": 4.353, "failures": [], "structure_from_the_learned_potential": {"cubic_cell_side_angstrom": 11.33, "positions_angstrom": {"Ge": [[0.466, 7.744, 2.534], [10.52, 1.39, 2.832], [7.472, 10.416, 4.387], [2.61, 5.778, 7.27], [8.33, 1.603, 10.296], [1.218, 3.876, 1.976], [7.597, 2.863, 2.99]], "O": [[5.652, 1.963, 7.34], [10.873, 10.66, 10.494], [5.789, 10.146, 7.869], [4.159, 0.601, 4.93], [2.715, 1.587, 2.975], [11.258, 2.705, 7.771], [2.028, 10.072, 11.001], [6.428, 4.686, 6.878], [6.813, 1.917, 9.409], [1.75, 4.175, 3.607], [4.779, 4.019, 9.2], [6.712, 7.482, 7.109], [10.713, 4.461, 5.928], [10.495, 0.067, 1.699], [6.246, 1.757, 2.159], [2.571, 3.255, 1.03], [5.641, 11.185, 10.491], [1.732, 10.541, 2.048], [2.127, 7.821, 2.035], [10.825, 4.484, 9.563], [7.125, 4.232, 1.823], [6.775, 6.219, 0.465], [5.814, 7.828, 9.616], [11.324, 7.254, 9.891], [4.049, 6.138, 3.31], [0.68, 5.312, 1.172], [5.737, 7.422, 2.201], [3.498, 9.095, 8.607], [6.75, 2.982, 4.508], [9.646, 9.156, 8.48], [6.776, 0.389, 5.282], [8.8, 3.065, 11.107], [8.8, 1.583, 3.077], [0.17, 0.793, 4.163], [4.611, 2.529, 0.063], [9.006, 4.122, 3.482], [11.003, 8.436, 1.09], [9.61, 5.773, 0.198], [10.9, 8.464, 6.205], [7.116, 10.612, 2.698], [1.143, 6.654, 7.549], [2.066, 5.251, 10.28], [2.883, 5.769, 5.561], [7.977, 0.6, 0.315], [2.061, 1.718, 6.185], [0.038, 9.04, 3.594], [4.506, 0.115, 1.517], [9.26, 0.86, 9.05], [6.127, 6.207, 4.554], [2.329, 4.081, 7.62], [4.015, 6.509, 8.008], [11.174, 2.799, 2.041], [10.663, 11.164, 6.728], [8.506, 3.459, 7.856], [4.374, 5.327, 0.508], [4.058, 9.246, 3.304], [1.665, 10.379, 5.239], [2.359, 2.589, 9.753], [9.724, 6.206, 7.789], [4.202, 3.272, 5.261], [11.14, 6.372, 3.382], [0.815, 9.395, 8.413], [8.783, 6.377, 5.203], [9.167, 10.258, 4.646], [4.212, 8.707, 0.406], [6.968, 9.402, 0.472], [7.346, 4.824, 9.68], [3.575, 0.454, 8.626], [4.42, 8.177, 5.933], [6.656, 8.873, 4.592], [4.626, 3.778, 2.738], [1.044, 0.514, 8.668]], "Ta": [[2.238, 0.705, 4.64], [1.69, 2.31, 7.976], [6.421, 11.219, 1.099], [6.474, 3.7, 8.441], [10.116, 4.289, 7.822], [10.019, 5.296, 4.424], [5.079, 7.931, 4.19], [10.923, 7.686, 8.044], [3.385, 3.954, 10.571], [2.257, 10.327, 9.18], [5.499, 1.867, 5.435], [8.108, 4.832, 0.092], [5.028, 8.134, 7.848], [10.504, 10.826, 8.561], [5.403, 5.478, 1.998], [0.264, 10.206, 0.796], [10.99, 10.004, 5.176], [5.89, 7.981, 0.157], [5.448, 0.373, 8.758], [4.215, 2.055, 1.816]], "Ti": [[3.102, 9.369, 1.76], [7.112, 6.166, 6.009], [0.234, 5.683, 10.722], [3.391, 4.624, 4.284]]}}, "structure_relaxed_by_dft": {"cubic_cell_side_angstrom": 11.164, "positions_angstrom": {"Ge": [[0.37, 7.383, 2.151], [10.429, 1.472, 2.579], [7.085, 9.822, 4.465], [2.715, 5.719, 7.082], [8.171, 1.465, 10.282], [1.246, 4.094, 2.094], [7.433, 2.699, 2.898]], "O": [[5.535, 1.922, 7.229], [0.093, 10.109, 10.207], [5.673, 10.052, 7.902], [4.055, 0.522, 4.508], [2.45, 1.906, 2.927], [0.051, 2.67, 7.52], [2.275, 10.146, 0.008], [6.493, 4.765, 6.759], [6.731, 1.852, 9.298], [1.712, 4.319, 3.764], [4.773, 3.981, 9.009], [6.581, 7.422, 7.242], [10.442, 4.326, 5.744], [10.633, 0.294, 1.289], [6.005, 1.599, 2.266], [2.518, 3.495, 1.041], [5.421, 11.093, 10.459], [1.825, 10.667, 2.411], [1.901, 8.206, 1.615], [10.78, 4.452, 9.391], [6.94, 3.975, 1.661], [6.994, 6.202, 0.741], [5.68, 7.741, 9.74], [0.135, 7.17, 9.533], [3.743, 6.045, 3.039], [0.872, 5.69, 1.332], [5.631, 7.344, 2.313], [3.4, 9.036, 8.839], [6.745, 2.678, 4.523], [9.52, 8.914, 8.238], [6.512, 0.012, 5.404], [8.816, 2.928, 10.964], [8.709, 1.503, 2.853], [0.037, 0.757, 3.993], [4.456, 2.491, 0.065], [8.673, 4.098, 3.376], [10.697, 8.151, 0.78], [9.665, 5.581, 0.284], [10.699, 8.204, 5.805], [6.55, 10.167, 2.847], [1.171, 6.471, 7.13], [2.093, 5.335, 10.154], [3.329, 5.979, 5.416], [7.666, 0.634, 0.522], [2.052, 1.474, 5.972], [11.075, 9.062, 3.016], [4.188, 0.196, 1.649], [9.166, 0.609, 9.163], [5.789, 5.812, 4.405], [2.459, 3.989, 7.181], [3.936, 6.423, 8.092], [10.96, 3.097, 2.1], [10.319, 10.883, 6.471], [8.429, 3.268, 7.804], [4.53, 5.301, 0.435], [3.755, 8.932, 3.465], [1.479, 10.075, 5.056], [2.328, 2.727, 9.517], [9.627, 6.072, 7.596], [4.168, 3.113, 5.198], [10.902, 6.404, 3.463], [0.881, 9.262, 8.004], [8.54, 6.395, 5.114], [8.808, 9.784, 4.456], [4.785, 9.197, 0.845], [7.322, 9.299, 0.458], [7.279, 4.744, 9.606], [3.353, 0.523, 8.505], [4.256, 8.204, 6.103], [6.395, 8.204, 4.724], [4.602, 3.772, 2.785], [0.931, 0.559, 8.498]], "Ta": [[2.114, 0.524, 4.328], [1.82, 2.218, 7.728], [6.13, 10.893, 1.186], [6.47, 3.655, 8.232], [10.026, 4.165, 7.677], [9.726, 5.239, 4.327], [4.532, 7.478, 4.326], [10.83, 7.561, 7.678], [3.408, 4.015, 10.39], [2.036, 10.221, 9.249], [5.415, 1.619, 5.318], [8.113, 4.683, 0.128], [4.906, 8.095, 7.942], [10.377, 10.594, 8.306], [5.43, 5.446, 2.022], [0.469, 9.877, 0.948], [10.702, 9.776, 4.824], [6.135, 7.945, 0.362], [5.254, 0.45, 8.728], [4.03, 2.12, 1.843]], "Ti": [[3.192, 9.579, 1.841], [6.868, 6.363, 5.822], [0.286, 5.74, 10.511], [3.46, 4.491, 4.256]]}}, "run_times": ["melt and quench on the learned potential PET-MAD-S 1.6 (with VASP's single points, to correct its pressure), 6 runs (100 to 103 atoms): 5,986 to 12,760 s each on 4 vCPUs (AMD EPYC, Intel Xeon).", "r²SCAN+rVV10 relaxation in VASP, 6 runs (100 to 103 atoms): 808 to 4,603 s each on 16 vCPUs (AMD EPYC, Intel Xeon).", "r²SCAN response to a field in VASP, 4 runs (100 to 103 atoms): 1,434 to 4,194 s each on 16 vCPUs (AMD EPYC, Intel Xeon).", "r²SCAN+rVV10 force constants in VASP, 4 runs (100 to 103 atoms): 1,056 to 1,760 s each on 16 vCPUs (AMD EPYC, Intel Xeon).", "r²SCAN+rVV10 elastic constants in VASP, 6 runs (100 to 103 atoms): 1,751 to 3,271 s each on 16 vCPUs (AMD EPYC, Intel Xeon).", "HSE06 levels in VASP, 4 runs (100 to 103 atoms): 310 to 431 s each on 16 vCPUs (AMD EPYC).", "r²SCAN optical spectrum in VASP, 4 runs (100 to 103 atoms): 807 to 1,716 s each on 16 vCPUs (AMD EPYC, Intel Xeon)."]}